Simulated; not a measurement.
{"formula": "SbAsTeSe2", "space_group": "R3m", "property": "point defect", "of": {"defect": "Se on Te's site"}, "method": {"name": "r²SCAN+rVV10 supercell at one k-point, searched from several starting structures in PBEsol, corrected for its size, and set against HSE06's band edges", "program": "VASP 6.6.1, with our DFT code for the band edges and the permittivity, and pydefect 0.10.1 for the correction"}, "notes": ["An electron that might trap itself beside it wasn't sought. Only the nearest neighbours are listed, so longer bonds may be left out.", "The remaining notes are on the crystal's structure and ground state.", "The ground state's two gaps alone don't show whether spin–orbit coupling has inverted the bands.", "Without spin–orbit coupling, a narrow gap in r²SCAN+rVV10 of a compound of Sb, Te, Hg or Tl can be too wide as well as too narrow.", "With spin–orbit coupling a gap in r²SCAN+rVV10 is usually too narrow, unless the bands are inverted, so it needn't be nearer the real one than the gap without."], "caution": "Some of these results are doubtful; see the notes after them.", "values": {"host_band_gap_eV": 0.48, "stable_charges": [0], "transition_levels": [], "formation_energy_with_fermi_level_at_valence_band_top_eV": {"0": 0.24}, "formation_energy_with_fermi_level_in_mid_gap_eV": 0.24, "growth_for_these_energies": {"favours_the_defect": "most", "chemical_potentials_from_elements_at_0_K_eV": {"Se": -0.22, "Te": 0.0}, "in_equilibrium_with": ["the phases into which the crystal would decompose, in its place", "solid As₂Se₃ from the Materials Project", "solid As₂Te₃ from the Materials Project"]}}, "structure": {"cell": {"a": 3.994, "c": 29.117}, "sites": [["Sb", "3a", 0, 0, 0], ["As", "3a", 0, 0, 0.2115], ["Te", "3a", 0, 0, 0.8235], ["Se", "3a", 0, 0, 0.3875], ["Se", "3a", 0, 0, 0.6035]], "relaxed_in": "r²SCAN+rVV10", "starting_structure": "a calculated one, made by putting other elements into a structure from the Materials Project or the Crystallography Open Database and relaxing it with the learned potential PET-OMat"}, "ground_state": {"method": "r²SCAN+rVV10", "program": "our DFT code", "energy_above_hull_meV_per_atom": 6, "magnetic_order": "none"}, "notes_on_the_results": {"notes": ["Charges from +2 to −2 were calculated, in a supercell of 50 atoms whose images lie 10.6 Å apart. There, at one mean-value k-point, away from Γ, VASP relaxed 15 defect structures with PBEsol, and then, with r²SCAN+rVV10, the best at each charge that the defect held. A relaxation stops, often at its first step in the second functional, once it is predicted to gain under 4 meV more in the first or 8 meV in the second, and that gain is counted. One that runs out of steps may have up to 50 meV left. The size correction (after Kumagai and Oba) uses a static permittivity of 20 to over 200 by axis, from our DFT code's perturbation theory with r²SCAN. That functional gives this crystal a direct gap of only 0.30 eV, so the permittivity is a rough one, from a coarse k-mesh that avoids the points of high symmetry.", "Aligned by the mean electrostatic potential, HSE06's valence-band top lies 0.11 eV below r²SCAN+rVV10's, and its conduction-band bottom 0.10 eV above r²SCAN+rVV10's, whose gap is 0.27 eV with the supercell's settings. These values leave out spin–orbit coupling, which narrows the ground state's gap by 0.13 eV. Unless it is said below, a deep level stays put while those edges move, so its depth changes by that edge's shift.", "The defect is neutral at every Fermi level, with no level in the gap.", "At a charge of 0, it has 3 As at 2.64 Å, where Te had 3 As at 2.80 Å, and lies 0.3 Å off the site.", "These energies put the crystal 6 meV per atom above its competing phases of other formulas, which is within the functional's error, so it is taken as level with them, which narrows the chemical potentials' range or fixes them."], "on_the_method": {"known_error": "This sort of defect wasn't checked systematically, but donors' levels deeper than 0.1 eV were 0.4 eV from measured ones on average, and anion vacancies' 0.6 eV; formation energies were 0.5 eV off for Schottky and Frenkel pairs, nearly all in halides, and a like calculation of neutral oxygen vacancies was 0.8 eV off."}}, "run_times": {"this_property": ["Our DFT code, r²SCAN single point, 2 runs (5 atoms): 6 s (100 k-points) and 8 s (392 k-points) on 4 vCPUs (AMD EPYC).", "Our DFT code, r²SCAN single point with band energies, 3 runs (5 atoms, 200 k-points): from 6 s (bands at 3 k-points) to 18 s (bands at 104 k-points) on 4 vCPUs (AMD EPYC), summing to 32 s.", "Our DFT code, HSE06 single point with band energies (5 atoms, 121 k-points, bands at 6 k-points): 71 s on 16 vCPUs (Intel Xeon).", "Our DFT code, r²SCAN single point with band energies (5 atoms, 169 k-points, bands at 4 k-points): 5 s on 4 vCPUs (AMD EPYC 9R45).", "Our DFT code, r²SCAN DFPT permittivity and Born charges with their ground state (5 atoms, 100 k-points): 3.9 min on 4 vCPUs (AMD EPYC 9R45).", "Our DFT code, r²SCAN DFPT Γ-point phonons with their ground state (5 atoms, 100 k-points): 17 min on 4 vCPUs (Intel Xeon Platinum 8375C).", "pydefect, finite-size charge corrections, 12 runs: 2 to 4 s each on 4 vCPUs (AMD EPYC), summing to 39 s.", "Its runs, timed or not, include those on the perfect crystal, and any on an element, but not those behind its hull of competing phases."]}}